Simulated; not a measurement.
{"formula": "Gd2WO6", "space_group": "P2/c", "property": "infrared spectrum", "method": {"name": "r²SCAN, from the harmonic vibrations at Γ and the Born charges, with those charges from Berry phases, and with the electronic permittivity in HSE06", "program": "dft", "known_error": "In our tests of r²SCAN on 200 measured infrared and Raman lines of 41 crystals, half of the frequencies were within 1.6% and nine in ten within 7%, soft ones worst, but no intensity was compared with a measurement; none of those tests was on a magnet."}, "notes": ["In our tests HSE06's electronic permittivity was 5% below the measured one in MnO, and 7 to 25% below PBEsol+U's in four oxides.", "By symmetry, the optical modes are 26Ag + 28Bg, seen in Raman spectra alone; and 25Au + 26Bu, seen in infrared spectra alone.", "Only a few kinds of bond are examined in naming a mode's motion, so it may also stretch others.", "The lines are at their harmonic, transverse frequencies. Stability away from Γ wasn't calculated. Intensities are areas, averaged over directions and for a mole of the formula as it's written. A relative one has the largest as 100, and is null where symmetry forbids the line. Brackets give the direction of the field that is absorbed. Only the main shares of the kinetic energy are given.", "The values leave out spin–orbit coupling.", "The remaining notes are on the crystal's structure and ground state.", "In a wide-gap oxide of Ti, V, Nb, Ta, Mo or W, the gap in r²SCAN is typically 0 to 15% below the measured edge of absorption, by our tests.", "r²SCAN can choose the wrong magnetic order, or give one to a crystal that really has none."], "caution": "The crystal's structure or ground state is in some doubt; see the notes after the results.", "values": {"infrared_active_lines": 51, "strongest_line_cm-1": 338, "its_intensity_km_per_mol": 1513, "total_intensity_km_per_mol": 9849, "highest_polar_longitudinal_frequency_cm-1": 850, "lines": [{"frequency_cm-1": 65, "symmetry": "Bg", "relative_intensity": null, "raman_active": true, "kinetic_energy": "Gd 62%, W 29%"}, {"frequency_cm-1": 65, "symmetry": "Ag", "relative_intensity": null, "raman_active": true, "kinetic_energy": "Gd 60%, W 26%"}, {"frequency_cm-1": 78, "symmetry": "Bu (⊥ b)", "relative_intensity": 2, "raman_active": false, "kinetic_energy": "Gd 66%, W 24%"}, {"frequency_cm-1": 80, "symmetry": "Au (∥ b)", "relative_intensity": 0, "raman_active": false, "kinetic_energy": "Gd 64%, W 29%"}, {"frequency_cm-1": 82, "symmetry": "Bg", "relative_intensity": null, "raman_active": true, "kinetic_energy": "Gd 72%, W 16%"}, {"frequency_cm-1": 90, "symmetry": "Ag", "relative_intensity": null, "raman_active": true, "kinetic_energy": "Gd 56%, W 35%"}, {"frequency_cm-1": 102, "symmetry": "Ag", "relative_intensity": null, "raman_active": true, "kinetic_energy": "Gd 62%, W 31%"}, {"frequency_cm-1": 102, "symmetry": "Bg", "relative_intensity": null, "raman_active": true, "kinetic_energy": "Gd 81%"}, {"frequency_cm-1": 105, "symmetry": "Bu (⊥ b)", "relative_intensity": 4, "raman_active": false, "kinetic_energy": "Gd 82%"}, {"frequency_cm-1": 107, "symmetry": "Bu (⊥ b)", "relative_intensity": 0, "raman_active": false, "kinetic_energy": "Gd 93%"}, {"frequency_cm-1": 109, "symmetry": "Bg", "relative_intensity": null, "raman_active": true, "kinetic_energy": "Gd 84%"}, {"frequency_cm-1": 112, "symmetry": "Ag", "relative_intensity": null, "raman_active": true, "kinetic_energy": "Gd 68%, W 26%"}, {"frequency_cm-1": 116, "symmetry": "Bg", "relative_intensity": null, "raman_active": true, "kinetic_energy": "Gd 71%, W 22%"}, {"frequency_cm-1": 121, "symmetry": "Bg", "relative_intensity": null, "raman_active": true, "kinetic_energy": "Gd 82%"}, {"frequency_cm-1": 122, "symmetry": "Au (∥ b)", "relative_intensity": 0, "raman_active": false, "kinetic_energy": "Gd 81%"}, {"frequency_cm-1": 134, "symmetry": "Ag", "relative_intensity": null, "raman_active": true, "kinetic_energy": "Gd 91%"}, {"frequency_cm-1": 134, "symmetry": "Bu (⊥ b)", "relative_intensity": 5, "raman_active": false, "kinetic_energy": "Gd 53%, W 30%, O 17%"}, {"frequency_cm-1": 139, "symmetry": "Au (∥ b)", "relative_intensity": 1, "raman_active": false, "kinetic_energy": "W 53%, Gd 35%", "motion": "shifts WO₆ groups"}, {"frequency_cm-1": 141, "symmetry": "Bu (⊥ b)", "relative_intensity": 12, "raman_active": false, "kinetic_energy": "Gd 56%, W 23%, O 21%"}, {"frequency_cm-1": 143, "symmetry": "Bg", "relative_intensity": null, "raman_active": true, "kinetic_energy": "Gd 49%, W 40%"}, {"frequency_cm-1": 143, "symmetry": "Au (∥ b)", "relative_intensity": 0, "raman_active": false, "kinetic_energy": "Gd 71%, W 21%"}, {"frequency_cm-1": 148, "symmetry": "Bu (⊥ b)", "relative_intensity": 2, "raman_active": false, "kinetic_energy": "Gd 57%, W 22%, O 20%"}, {"frequency_cm-1": 153, "symmetry": "Au (∥ b)", "relative_intensity": 0, "raman_active": false, "kinetic_energy": "O 38%, W 36%, Gd 26%"}, {"frequency_cm-1": 154, "symmetry": "Ag", "relative_intensity": null, "raman_active": true, "kinetic_energy": "W 42%, Gd 30%, O 28%"}, {"frequency_cm-1": 157, "symmetry": "Bg", "relative_intensity": null, "raman_active": true, "kinetic_energy": "W 45%, Gd 34%, O 21%"}, {"frequency_cm-1": 160, "symmetry": "Bu (⊥ b)", "relative_intensity": 29, "raman_active": false, "kinetic_energy": "Gd 67%, O 29%"}, {"frequency_cm-1": 163, "symmetry": "Au (∥ b)", "relative_intensity": 0, "raman_active": false, "kinetic_energy": "Gd 80%"}, {"frequency_cm-1": 168, "symmetry": "Ag", "relative_intensity": null, "raman_active": true, "kinetic_energy": "Gd 42%, W 31%, O 28%"}, {"frequency_cm-1": 170, "symmetry": "Au (∥ b)", "relative_intensity": 20, "raman_active": false, "kinetic_energy": "Gd 47%, O 38%, W 15%"}, {"frequency_cm-1": 177, "symmetry": "Bg", "relative_intensity": null, "raman_active": true, "kinetic_energy": "Gd 51%, W 29%, O 20%"}, {"frequency_cm-1": 182, "symmetry": "Bu (⊥ b)", "relative_intensity": 10, "raman_active": false, "kinetic_energy": "Gd 63%, W 21%, O 15%"}, {"frequency_cm-1": 191, "symmetry": "Ag", "relative_intensity": null, "raman_active": true, "kinetic_energy": "Gd 45%, O 31%, W 24%"}, {"frequency_cm-1": 201, "symmetry": "Bg", "relative_intensity": null, "raman_active": true, "kinetic_energy": "Gd 79%"}, {"frequency_cm-1": 221, "symmetry": "Ag", "relative_intensity": null, "raman_active": true, "kinetic_energy": "O 87%"}, {"frequency_cm-1": 223, "symmetry": "Au (∥ b)", "relative_intensity": 2, "raman_active": false, "kinetic_energy": "O 70%, W 16%"}, {"frequency_cm-1": 224, "symmetry": "Bu (⊥ b)", "relative_intensity": 8, "raman_active": false, "kinetic_energy": "O 85%"}, {"frequency_cm-1": 228, "symmetry": "Bg", "relative_intensity": null, "raman_active": true, "kinetic_energy": "O 92%"}, {"frequency_cm-1": 240, "symmetry": "Au (∥ b)", "relative_intensity": 1, "raman_active": false, "kinetic_energy": "O 71%, W 19%"}, {"frequency_cm-1": 247, "symmetry": "Bu (⊥ b)", "relative_intensity": 1, "raman_active": false, "kinetic_energy": "O 69%, W 19%"}, {"frequency_cm-1": 252, "symmetry": "Ag", "relative_intensity": null, "raman_active": true, "kinetic_energy": "O 74%, W 15%"}, {"frequency_cm-1": 260, "symmetry": "Bg", "relative_intensity": null, "raman_active": true, "kinetic_energy": "O 90%", "motion": "stretches Gd–O"}, {"frequency_cm-1": 263, "symmetry": "Ag", "relative_intensity": null, "raman_active": true, "kinetic_energy": "O 91%", "motion": "bends WO₆ groups"}, {"frequency_cm-1": 269, "symmetry": "Bu (⊥ b)", "relative_intensity": 12, "raman_active": false, "kinetic_energy": "O 86%", "motion": "bends WO₆ groups"}, {"frequency_cm-1": 270, "symmetry": "Au (∥ b)", "relative_intensity": 4, "raman_active": false, "kinetic_energy": "O 93%", "motion": "turns WO₆ groups"}, {"frequency_cm-1": 271, "symmetry": "Au (∥ b)", "relative_intensity": 3, "raman_active": false, "kinetic_energy": "O 94%", "motion": "bends WO₆ groups"}, {"frequency_cm-1": 275, "symmetry": "Bg", "relative_intensity": null, "raman_active": true, "kinetic_energy": "O 92%", "motion": "bends WO₆ groups"}, {"frequency_cm-1": 276, "symmetry": "Ag", "relative_intensity": null, "raman_active": true, "kinetic_energy": "O 76%, W 16%"}, {"frequency_cm-1": 280, "symmetry": "Bu (⊥ b)", "relative_intensity": 8, "raman_active": false, "kinetic_energy": "O 73%, Gd 15%", "motion": "stretches Gd–O"}, {"frequency_cm-1": 284, "symmetry": "Bu (⊥ b)", "relative_intensity": 39, "raman_active": false, "kinetic_energy": "O 94%", "motion": "bends WO₆ groups"}, {"frequency_cm-1": 292, "symmetry": "Bg", "relative_intensity": null, "raman_active": true, "kinetic_energy": "O 91%", "motion": "turns WO₆ groups"}, {"frequency_cm-1": 301, "symmetry": "Au (∥ b)", "relative_intensity": 2, "raman_active": false, "kinetic_energy": "O 93%", "motion": "bends WO₆ groups"}, {"frequency_cm-1": 308, "symmetry": "Bu (⊥ b)", "relative_intensity": 28, "raman_active": false, "kinetic_energy": "O 82%"}, {"frequency_cm-1": 312, "symmetry": "Au (∥ b)", "relative_intensity": 4, "raman_active": false, "kinetic_energy": "O 96%", "motion": "stretches Gd–O"}, {"frequency_cm-1": 326, "symmetry": "Ag", "relative_intensity": null, "raman_active": true, "kinetic_energy": "O 98%", "motion": "bends WO₆ groups"}, {"frequency_cm-1": 328, "symmetry": "Bg", "relative_intensity": null, "raman_active": true, "kinetic_energy": "O 98%", "motion": "stretches Gd–O"}, {"frequency_cm-1": 338, "symmetry": "Bu (⊥ b)", "relative_intensity": 100, "raman_active": false, "kinetic_energy": "O 85%", "motion": "bends WO₆ groups"}, {"frequency_cm-1": 349, "symmetry": "Bg", "relative_intensity": null, "raman_active": true, "kinetic_energy": "O 83%", "motion": "bends WO₆ groups"}, {"frequency_cm-1": 349, "symmetry": "Ag", "relative_intensity": null, "raman_active": true, "kinetic_energy": "O 98%", "motion": "turns WO₆ groups"}, {"frequency_cm-1": 357, "symmetry": "Bg", "relative_intensity": null, "raman_active": true, "kinetic_energy": "O 98%", "motion": "bends WO₆ groups"}, {"frequency_cm-1": 368, "symmetry": "Bu (⊥ b)", "relative_intensity": 2, "raman_active": false, "kinetic_energy": "O 98%", "motion": "bends WO₆ groups"}, {"frequency_cm-1": 381, "symmetry": "Ag", "relative_intensity": null, "raman_active": true, "kinetic_energy": "O 95%"}, {"frequency_cm-1": 383, "symmetry": "Au (∥ b)", "relative_intensity": 17, "raman_active": false, "kinetic_energy": "O 92%", "motion": "bends WO₆ groups"}, {"frequency_cm-1": 389, "symmetry": "Au (∥ b)", "relative_intensity": 49, "raman_active": false, "kinetic_energy": "O 93%", "motion": "bends WO₆ groups"}, {"frequency_cm-1": 391, "symmetry": "Au (∥ b)", "relative_intensity": 37, "raman_active": false, "kinetic_energy": "O 93%"}, {"frequency_cm-1": 406, "symmetry": "Bu (⊥ b)", "relative_intensity": 6, "raman_active": false, "kinetic_energy": "O 96%", "motion": "bends WO₆ groups"}, {"frequency_cm-1": 407, "symmetry": "Bg", "relative_intensity": null, "raman_active": true, "kinetic_energy": "O 87%", "motion": "bends WO₆ groups"}, {"frequency_cm-1": 416, "symmetry": "Ag", "relative_intensity": null, "raman_active": true, "kinetic_energy": "O 98%"}, {"frequency_cm-1": 429, "symmetry": "Ag", "relative_intensity": null, "raman_active": true, "kinetic_energy": "O 92%", "motion": "bends WO₆ groups"}, {"frequency_cm-1": 432, "symmetry": "Bg", "relative_intensity": null, "raman_active": true, "kinetic_energy": "O 94%", "motion": "bends WO₆ groups"}, {"frequency_cm-1": 439, "symmetry": "Bu (⊥ b)", "relative_intensity": 14, "raman_active": false, "kinetic_energy": "O 98%", "motion": "bends WO₆ groups"}, {"frequency_cm-1": 445, "symmetry": "Bg", "relative_intensity": null, "raman_active": true, "kinetic_energy": "O 97%", "motion": "bends WO₆ groups"}, {"frequency_cm-1": 452, "symmetry": "Ag", "relative_intensity": null, "raman_active": true, "kinetic_energy": "O 89%", "motion": "bends WO₆ groups"}, {"frequency_cm-1": 453, "symmetry": "Au (∥ b)", "relative_intensity": 0, "raman_active": false, "kinetic_energy": "O 95%", "motion": "bends WO₆ groups"}, {"frequency_cm-1": 466, "symmetry": "Bu (⊥ b)", "relative_intensity": 32, "raman_active": false, "kinetic_energy": "O 91%", "motion": "stretches Gd–O"}, {"frequency_cm-1": 474, "symmetry": "Au (∥ b)", "relative_intensity": 12, "raman_active": false, "kinetic_energy": "O 98%", "motion": "bends WO₆ groups"}, {"frequency_cm-1": 487, "symmetry": "Bg", "relative_intensity": null, "raman_active": true, "kinetic_energy": "O 98%", "motion": "bends WO₆ groups"}, {"frequency_cm-1": 491, "symmetry": "Ag", "relative_intensity": null, "raman_active": true, "kinetic_energy": "O 98%", "motion": "bends WO₆ groups"}, {"frequency_cm-1": 508, "symmetry": "Ag", "relative_intensity": null, "raman_active": true, "kinetic_energy": "O 99%"}, {"frequency_cm-1": 509, "symmetry": "Bu (⊥ b)", "relative_intensity": 4, "raman_active": false, "kinetic_energy": "O 99%", "motion": "bends WO₆ groups"}, {"frequency_cm-1": 511, "symmetry": "Au (∥ b)", "relative_intensity": 8, "raman_active": false, "kinetic_energy": "O 98%", "motion": "bends WO₆ groups"}, {"frequency_cm-1": 512, "symmetry": "Bg", "relative_intensity": null, "raman_active": true, "kinetic_energy": "O 99%", "motion": "bends WO₆ groups"}, {"frequency_cm-1": 535, "symmetry": "Ag", "relative_intensity": null, "raman_active": true, "kinetic_energy": "O 98%", "motion": "stretches Gd–O"}, {"frequency_cm-1": 536, "symmetry": "Bu (⊥ b)", "relative_intensity": 7, "raman_active": false, "kinetic_energy": "O 99%", "motion": "bends WO₆ groups"}, {"frequency_cm-1": 543, "symmetry": "Bg", "relative_intensity": null, "raman_active": true, "kinetic_energy": "O 100%", "motion": "bends WO₆ groups"}, {"frequency_cm-1": 545, "symmetry": "Bu (⊥ b)", "relative_intensity": 32, "raman_active": false, "kinetic_energy": "O 98%", "motion": "bends WO₆ groups"}, {"frequency_cm-1": 567, "symmetry": "Au (∥ b)", "relative_intensity": 0, "raman_active": false, "kinetic_energy": "O 99%", "motion": "bends WO₆ groups"}, {"frequency_cm-1": 577, "symmetry": "Bg", "relative_intensity": null, "raman_active": true, "kinetic_energy": "O 98%", "motion": "bends WO₆ groups"}, {"frequency_cm-1": 580, "symmetry": "Bu (⊥ b)", "relative_intensity": 22, "raman_active": false, "kinetic_energy": "O 97%", "motion": "stretches W–O antisymmetrically"}, {"frequency_cm-1": 582, "symmetry": "Ag", "relative_intensity": null, "raman_active": true, "kinetic_energy": "O 98%", "motion": "stretches Gd–O"}, {"frequency_cm-1": 583, "symmetry": "Au (∥ b)", "relative_intensity": 17, "raman_active": false, "kinetic_energy": "O 99%", "motion": "stretches Gd–O"}, {"frequency_cm-1": 608, "symmetry": "Au (∥ b)", "relative_intensity": 19, "raman_active": false, "kinetic_energy": "O 98%", "motion": "stretches Gd–O"}, {"frequency_cm-1": 610, "symmetry": "Ag", "relative_intensity": null, "raman_active": true, "kinetic_energy": "O 97%", "motion": "bends WO₆ groups"}, {"frequency_cm-1": 624, "symmetry": "Bg", "relative_intensity": null, "raman_active": true, "kinetic_energy": "O 96%", "motion": "stretches W–O antisymmetrically"}, {"frequency_cm-1": 628, "symmetry": "Bu (⊥ b)", "relative_intensity": 18, "raman_active": false, "kinetic_energy": "O 96%", "motion": "stretches W–O antisymmetrically"}, {"frequency_cm-1": 649, "symmetry": "Ag", "relative_intensity": null, "raman_active": true, "kinetic_energy": "O 97%", "motion": "stretches W–O antisymmetrically"}, {"frequency_cm-1": 653, "symmetry": "Bg", "relative_intensity": null, "raman_active": true, "kinetic_energy": "O 91%", "motion": "stretches W–O antisymmetrically"}, {"frequency_cm-1": 669, "symmetry": "Au (∥ b)", "relative_intensity": 6, "raman_active": false, "kinetic_energy": "O 95%", "motion": "stretches W–O antisymmetrically"}, {"frequency_cm-1": 676, "symmetry": "Bg", "relative_intensity": null, "raman_active": true, "kinetic_energy": "O 94%", "motion": "stretches W–O antisymmetrically"}, {"frequency_cm-1": 694, "symmetry": "Ag", "relative_intensity": null, "raman_active": true, "kinetic_energy": "O 92%", "motion": "stretches W–O antisymmetrically"}, {"frequency_cm-1": 710, "symmetry": "Bu (⊥ b)", "relative_intensity": 40, "raman_active": false, "kinetic_energy": "O 96%", "motion": "stretches W–O antisymmetrically"}, {"frequency_cm-1": 765, "symmetry": "Au (∥ b)", "relative_intensity": 0, "raman_active": false, "kinetic_energy": "O 93%", "motion": "stretches W–O antisymmetrically"}, {"frequency_cm-1": 823, "symmetry": "Bg", "relative_intensity": null, "raman_active": true, "kinetic_energy": "O 99%", "motion": "stretches W–O"}, {"frequency_cm-1": 825, "symmetry": "Ag", "relative_intensity": null, "raman_active": true, "kinetic_energy": "O 99%", "motion": "stretches W–O symmetrically"}, {"frequency_cm-1": 826, "symmetry": "Bu (⊥ b)", "relative_intensity": 10, "raman_active": false, "kinetic_energy": "O 99%", "motion": "stretches W–O"}, {"frequency_cm-1": 827, "symmetry": "Au (∥ b)", "relative_intensity": 1, "raman_active": false, "kinetic_energy": "O 98%", "motion": "stretches W–O"}]}, "structure": {"cell": {"a": 7.702, "b": 5.405, "c": 11.492, "beta": 104.12}, "sites": [["Gd", "2e", 0, 0.1825, 0.25], ["Gd", "2f", 0.5, 0.2363, 0.25], ["Gd", "4g", 0.2991, 0.3085, 0.9229], ["W", "4g", 0.2208, 0.248, 0.6128], ["O", "4g", 0.0069, 0.1414, 0.889], ["O", "4g", 0.1362, 0.3483, 0.4544], ["O", "4g", 0.2092, 0.4909, 0.2266], ["O", "4g", 0.2826, 0.0378, 0.7691], ["O", "4g", 0.3527, 0.0142, 0.0703], ["O", "4g", 0.4354, 0.4624, 0.6038]], "relaxed_in": "r²SCAN", "starting_structure": "a guess, made by putting other elements into another crystal's structure, and relaxing or resizing it with learned potentials"}, "ground_state": {"method": "r²SCAN", "program": "dft", "energy_above_hull_meV_per_atom": 0, "magnetic_order": "antiferromagnetic", "kind_of_order_is_decided_in_this_method": false}, "notes_on_the_results": {"notes": ["The Born charges, as means over directions and each element's atoms, are 4.26 for Gd, 6.69 for W and −2.54 for O. A line's dipole needn't follow from the mean Born charges, since their principal values run from 2.64 to 5.01 for Gd and from −4.34 to −1.06 for O.", "The remaining notes are on the crystal's structure and ground state.", "The magnetic order is undecided, since the lowest states are too close to rank with confidence."]}, "run_times": {"this_property": ["r²SCAN finite-difference Γ-point phonons with their ground state (36 atoms, 18 k-points, spin-polarised): 90 min on 16 vCPUs (Intel Xeon).", "r²SCAN single point with Berry-phase polarisation, 55 runs (36 atoms, 30 k-points, spin-polarised): 22 s to 1.9 min each on 16 vCPUs, summing to 66 min.", "HSE06 single point (36 atoms, 9 k-points, spin-polarised): 2.1 min on 16 vCPUs (Intel Xeon).", "HSE06 DFPT permittivity and Born charges with their ground state (36 atoms, 9 k-points, further k-points of its own for the field's response, spin-polarised): 17 min on 32 vCPUs (Intel Xeon).", "Together these used 51 vCPU-hours."]}}